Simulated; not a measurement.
{"formula": "Mg6Ag5Bi", "space_group": "Immm", "property": "optical response and colour of a metal", "method": {"name": "r²SCAN", "program": "dft", "known_error": "In our tests on 21 metals, its reflectance near 633 nm missed the measured one by 4 percentage points in the median, but by 19 to 28 in copper, TiN and AuAl₂, and in an earlier test by 38 in VN."}, "notes": ["The spectrum is that of independent particles, without local fields or spin–orbit coupling. The free electrons' damping isn't calculated, but taken as 0.1 eV. The transitions between bands are smeared by 0.1 eV, and their lifetimes, which would smooth peaks and dips, are left out.", "A reflectance is a flat surface's at normal incidence, and the colour is that of its mirror reflection in daylight. They and ε are means over polarisations. The film is free-standing and has that mean ε, and the sunlight is AM1.5G. The sphere is far smaller than the wavelength, and a value for a range is a mean over photon energy.", "r²SCAN puts the filled d bands of Ag too high, so any transitions from them begin too low, in a true metal by some tenths of an eV.", "The lowest plasmon is taken as the first energy at which ε₁ rises through zero with an ε₂ under 2, or under 5 if that zero is sharp. The strongest peak of energy loss can lie far higher. Over 8 eV ε₁ often grazes zero, so the plasmon can be many eV wide, and another zero could have counted. Its energy hasn't been tested against measurement."], "values": {"unscreened_plasma_energy_of_free_electrons_eV": 5.59, "least_unscreened_plasma_energy_over_polarisations_eV": 5.16, "polarisation_of_plasmon_and_onset": "along a", "lowest_plasmon_eV": 9.99, "interband_onset_eV": null, "reflectance_percent": {"450 nm": 74, "550 nm": 77, "633 nm": 77, "650 nm": 77}, "permittivity_at_633_nm": {"ε1": -22, "ε2": 20}, "interband_ε2": {"0.5 eV": 100, "0.75 eV": 78, "1 eV": 55, "1.25 eV": 37, "1.5 eV": 34, "2 eV": 18, "3 eV": 7.4, "5 eV": 2.5}, "plasmonic_quality_−ε1/ε2_at_633_nm": 1.1, "colour_CIELAB": {"L*": 90, "a*": 0, "b*": 3, "C*": 3}, "sunlight_absorbed_by_an_opaque_piece_percent": 22, "daylight_through_a_10_nm_film_percent": 22, "width_of_hyperbolic_range_eV": 0.0, "absorption_of_a_small_sphere_in_water_um2_per_um3": {"400 to 700 nm": 12, "700 to 1350 nm": 2.6}, "mean_interband_ε2_from_800_to_2500_nm": 58}, "structure": {"cell": {"a": 4.725, "b": 6.904, "c": 14.258}, "sites": [["Mg", "4g", 0, 0.2249, 0], ["Mg", "8l", 0, 0.261, 0.3259], ["Ag", "2b", 0, 0.5, 0.5], ["Ag", "4i", 0, 0, 0.1671], ["Ag", "4j", 0.5, 0, 0.3334], ["Bi", "2c", 0.5, 0.5, 0]], "relaxed_in": "r²SCAN", "starting_structure": "a calculated one from the Alexandria database"}, "ground_state": {"method": "r²SCAN", "program": "dft", "energy_above_hull_meV_per_atom": 67, "magnetic_order": "none"}, "notes_on_the_results": {"notes": ["The free electrons' plasma energy is 5.59 eV (6.3 along a, 5.2 along b and 5.2 along c). The plasmon is given for light polarised along a, where the crystal conducts best. With the transitions between bands, the lowest plasmon lies at 9.99 eV, where that polarisation's ε₁ rises through zero and ε₂, with the free electrons' part, is 1.2.", "For light polarised along a, the ε₂ of the transitions between bands is already over 1 at 0.3 eV, the lowest energy that is looked at, so no onset is given. A clear window, in which it stays under 1 just above the plasmon, is looked for only where the plasmon lies under 5 eV.", "At 633 nm, depending on the polarisation, it reflects 75% along a, 79% along b and 78% along c, a contrast of 5 points by the unrounded values.", "The absorption of a small sphere of it in water has no strong, clear peak between 0.5 and 5 eV, but rises to 212 μm² per μm³ by 5 eV. The sphere's plasmon needs ε₁ near −3.5 and a small ε₂."]}, "run_times": {"this_property": ["r²SCAN single point with independent-particle optics (12 atoms, 243 k-points, 155 bands, k·p interpolation between the k-points): 2.1 min on 4 vCPUs (AMD EPYC)."]}}